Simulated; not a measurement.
{"formula": "C44H30N4", "space_group": "P-1", "property": "effective masses", "method": {"name": "r²SCAN+rVV10 without spin–orbit coupling or phonons, as the bare bands' conductivity masses, averaged over each edge's carriers at 300 K", "program": "The DFT code and BoltzTraP2 26.3.1"}, "notes": ["A carrier's mass is the harmonic mean over directions.", "The distance to the next band is the least at one k-point, among the states within 0.1 eV of the edge.", "Coordinates of k are in the reciprocal axes of the conventional cell."], "caution": "The crystal's structure or ground state is in some doubt; see the notes after the results.", "values": {"electron_mass_mₑ": 4.8, "electron_masses_by_direction_mₑ": {"at 10° from a": 2.7, "at 8° from the normal to the ab plane": 5.4, "at 6° from b": 14}, "electron_density_of_states_mass_mₑ": 4.7, "effective_density_of_conduction_states_at_300_K_per_cm3": 2.6e+20, "conduction_bottom_at": "zone-boundary point k = (0.5, 0, 0)", "distance_to_the_next_conduction_band_eV": 0.0, "hole_mass_mₑ": 7.4, "hole_masses_by_direction_mₑ": {"at 4° from [10−1]": 3.6, "at 21° from the normal to the bc plane": 10, "at 5° from b": 40}, "hole_density_of_states_mass_mₑ": 6.9, "effective_density_of_valence_states_at_300_K_per_cm3": 4.5e+20, "valence_top_at": "zone-boundary point k = (−0.5, 0.5, 0.5)", "distance_to_the_next_valence_band_eV": 0.36}, "structure": {"cell": {"a": 6.344, "b": 10.25, "c": 11.969, "alpha": 93.02, "beta": 100.18, "gamma": 101.14}, "sites": [["C", "2i", 0.0238, 0.3078, 0.0559], ["C", "2i", 0.0188, 0.2885, 0.7096], ["C", "2i", 0.0328, 0.8361, 0.5813], ["C", "2i", 0.0481, 0.7621, 0.0509], ["C", "2i", 0.0619, 0.8092, 0.4691], ["C", "2i", 0.1001, 0.2841, 0.6128], ["C", "2i", 0.1079, 0.6171, 0.8998], ["C", "2i", 0.1521, 0.2502, 0.3805], ["C", "2i", 0.1719, 0.3891, 0.3885], ["C", "2i", 0.1621, 0.951, 0.7803], ["C", "2i", 0.1721, 0.9324, 0.6625], ["C", "2i", 0.1909, 0.8043, 0.3132], ["C", "2i", 0.2507, 0.7553, 0.1169], ["C", "2i", 0.311, 0.6114, 0.9634], ["C", "2i", 0.3071, 0.1958, 0.3346], ["C", "2i", 0.3435, 0.4713, 0.3526], ["C", "2i", 0.3271, 0.8268, 0.2322], ["C", "2i", 0.3422, 0.0438, 0.8325], ["C", "2i", 0.381, 0.6789, 0.0714], ["C", "2i", 0.4774, 0.2779, 0.2975], ["C", "2i", 0.4963, 0.4156, 0.3067], ["C", "2i", 0.468, 0.0861, 0.7484], ["H", "2i", 0.0522, 0.1768, 0.9155], ["H", "2i", 0.0499, 0.4324, 0.4218], ["H", "2i", 0.0509, 0.564, 0.8158], ["H", "2i", 0.0377, 0.8959, 0.8201], ["H", "2i", 0.0916, 0.3482, 0.7888], ["H", "2i", 0.182, 0.3029, 0.1057], ["H", "2i", 0.2552, 0.3366, 0.5975], ["H", "2i", 0.2933, 0.0886, 0.3298], ["H", "2i", 0.3554, 0.5786, 0.3597], ["H", "2i", 0.4158, 0.5542, 0.9292], ["H", "2i", 0.389, 0.0775, 0.9219], ["H", "2i", 0.414, 0.0222, 0.5726], ["H", "2i", 0.3696, 0.5209, 0.7217], ["H", "2i", 0.4044, 0.7654, 0.739], ["H", "2i", 0.5381, 0.6727, 0.1219], ["N", "2i", 0.2363, 0.8629, 0.4223], ["N", "2i", 0.3577, 0.0176, 0.6468]], "relaxed_in": "r²SCAN+rVV10", "starting_structure": "a measured one from the Crystallography Open Database"}, "ground_state": {"method": "r²SCAN+rVV10", "program": "dft", "energy_above_hull_meV_per_atom": 196, "magnetic_order": "none"}, "notes_on_the_results": {"notes": ["The remaining notes are on the crystal's structure and ground state.", "Its volume ends 6% smaller than in the measured structure from which it began. The calculation leaves out thermal and zero-point expansion.", "In our tests on crystals of molecules, so narrow a gap in r²SCAN+rVV10 was typically 25 to 40% narrower than HSE06's, which may itself be too narrow."], "on_the_method": {"known_error": "We have no test on crystals of molecules or on bands as narrow as its electrons' and holes', whose masses depend strongly on the functional, and whose real carriers often hop as small polarons."}}, "run_times": {"this_property": ["r²SCAN+rVV10 single point with band energies, 6 runs (78 atoms, 16 k-points): from 11 s (bands at 28 k-points) to 2.0 min (bands at 320 k-points) on 16 vCPUs, summing to 5.0 min.", "BoltzTraP2, band interpolation and Boltzmann transport (78 atoms, 4 bands, 323 irreducible k-points): 3 s on 4 vCPUs (AMD EPYC).", "Together these used 80 vCPU-minutes."]}}